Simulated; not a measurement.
{"formula": "NaMg2(SeO3)2(OH)", "space_group": "Pnma", "property": "electric field gradients and quadrupole couplings", "method": {"name": "r²SCAN", "program": "dft", "known_error": "In our tests on 74 crystals, 83 quadrupole couplings of various elements lay typically 10% from the measured ones, and within 25% four times in five, though small ones can be far off."}, "notes": ["The gradients are for atoms at rest. Vzz is the tensor's principal value of largest size. A coupling is the size of eQVzz/h, for the isotope's tabulated quadrupole moment Q (Stone, IAEA, INDC(NDS)-0833, 2021). A site's number counts its element's sites in the structure's order.", "Our tests had no ²H. Where water or a CH₃, NH₃ or NH₄ group turns, a measured coupling is an average, and can be far smaller.", "The remaining notes are on the crystal's structure and ground state.", "The gap in r²SCAN is typically 20 to 30% too narrow, by our tests."], "values": {"sites": {"Na": {"Vzz_1e21_V_per_m2": 0.42, "asymmetry": 0.65, "Vzz_axis": "at 56° to its shortest bond (to O)", "isotope": "23Na", "quadrupole_coupling_size_MHz": 1.05, "highest_NQR_line_MHz": 0.559}, "Mg1": {"Vzz_1e21_V_per_m2": -1.66, "asymmetry": 0.11, "isotope": "25Mg", "quadrupole_coupling_size_MHz": 7.98, "highest_NQR_line_MHz": 2.39}, "Mg2": {"Vzz_1e21_V_per_m2": -0.93, "asymmetry": 0.41, "isotope": "25Mg", "quadrupole_coupling_size_MHz": 4.48, "highest_NQR_line_MHz": 1.3}, "H": {"Vzz_1e21_V_per_m2": 4.45, "asymmetry": 0.02, "isotope": "2H", "quadrupole_coupling_size_MHz": 0.307, "highest_NQR_line_MHz": 0.232}, "Se1": {"Vzz_1e21_V_per_m2": -35.7, "asymmetry": 0.06}, "Se2": {"Vzz_1e21_V_per_m2": -35.7, "asymmetry": 0.13}, "O1": {"Vzz_1e21_V_per_m2": 13.8, "asymmetry": 0.02, "isotope": "17O", "quadrupole_coupling_size_MHz": 8.55, "highest_NQR_line_MHz": 2.56}, "O2": {"Vzz_1e21_V_per_m2": 13.0, "asymmetry": 0.12, "isotope": "17O", "quadrupole_coupling_size_MHz": 8.04, "highest_NQR_line_MHz": 2.41}, "O3": {"Vzz_1e21_V_per_m2": 13.5, "asymmetry": 0.12, "isotope": "17O", "quadrupole_coupling_size_MHz": 8.38, "highest_NQR_line_MHz": 2.51}, "O4": {"Vzz_1e21_V_per_m2": 13.9, "asymmetry": 0.12, "isotope": "17O", "quadrupole_coupling_size_MHz": 8.58, "highest_NQR_line_MHz": 2.57}, "O5": {"Vzz_1e21_V_per_m2": 13.8, "asymmetry": 0.12, "isotope": "17O", "quadrupole_coupling_size_MHz": 8.56, "highest_NQR_line_MHz": 2.56}}}, "structure": {"cell": {"a": 13.232, "b": 6.049, "c": 8.265}, "sites": [["Na", "4c", 0.2502, 0.25, 0.3737], ["Mg", "4a", 0, 0, 0], ["Mg", "4c", 0.1131, 0.25, 0.7162], ["H", "4c", 0.1599, 0.25, 0.0328], ["Se", "4c", 0.3287, 0.25, 0.7269], ["Se", "4c", 0.4724, 0.25, 0.1199], ["O", "4c", 0.0871, 0.25, 0.47], ["O", "4c", 0.1001, 0.25, 0.9665], ["O", "4c", 0.3927, 0.25, 0.5446], ["O", "8d", 0.0182, 0.5303, 0.7494], ["O", "8d", 0.244, 0.0422, 0.697]], "relaxed_in": "r²SCAN", "starting_structure": "a calculated one from the Materials Project"}, "ground_state": {"method": "r²SCAN", "program": "dft", "energy_above_hull_meV_per_atom": 0, "magnetic_order": "none"}, "run_times": {"this_property": ["r²SCAN single point with electric field gradients (52 atoms, 60 k-points): 22 s on 16 vCPUs (AMD EPYC)."]}}